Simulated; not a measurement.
{"formula": "YAl7N8", "space_group": "Cm", "property": "orbital make-up of the electronic states", "method": {"name": "r²SCAN, with Löwdin's projections of the states", "program": "our DFT code", "known_error": "In our tests on 61 crystals, our DFT code and VASP agreed within 0.05 eV on a centre and 1 point on a share nine times in ten, but another choice of orbitals often changes a share by 10 to 60% of itself, and typically moves a centre by 0.1 eV, or by 0.3 for an early metal's d and 0.7 for a metal's p."}, "notes": ["Our DFT code projects the states on free atoms' orbitals, made orthogonal by Löwdin's method, and our own script averages over energy, so counts and shares are approximate.", "A shell's centre is the mean energy of the middle 80% of its filled states, over all its element's atoms, and its marks are the means around their 10% and 90% points. Its count includes its share of the bonds, so a formally empty shell has one too.", "What a shell has below the lowest energy that is counted, as in the 2s bands of N, O and F, is left out, so its count can be short.", "Energies are from the valence-band top, and states are counted down to −12 eV. A shell may have gaps between its marks, so its centre is a mean and needn't be a level. Weight in a distant band can pull a mark far out, and the centre too.", "The shares of the highest filled and the lowest empty state are means over any states that are degenerate with them. Those within 0.3 eV can differ, since a flatter band nearby can outweigh that state.", "The d shell of Y is wide enough to take in part of the neighbours' states, so its weight in the filled states can be too high.", "The remaining notes are on the crystal's structure and ground state.", "The gap in r²SCAN is typically 20 to 30% too narrow, by our tests."], "caution": "Some of these results are doubtful; see the notes after them.", "structure": {"cell": {"a": 10.182, "b": 6.377, "c": 7.505, "beta": 132.21}, "sites": [["Y", "2a", 0, 0, 0], ["Al", "2a", 0.0957, 0, 0.6747], ["Al", "2a", 0.5066, 0, 0.017], ["Al", "2a", 0.5782, 0, 0.6701], ["Al", "4b", 0.2526, 0.2555, 0.5069], ["Al", "4b", 0.3453, 0.2474, 0.1841], ["N", "2a", 0.219, 0, 0.0078], ["N", "2a", 0.285, 0, 0.6752], ["N", "2a", 0.7011, 0, 0.0124], ["N", "2a", 0.7467, 0, 0.6391], ["N", "4b", 0.0348, 0.2706, 0.1953], ["N", "4b", 0.4445, 0.2547, 0.5126]], "relaxed_in": "r²SCAN", "starting_structure": "an ordered model of a disordered alloy, made by putting other elements into a structure from the Materials Project or the Crystallography Open Database and relaxing it with the learned potential PET-OMat"}, "values": {"filled_shells": {"Y 4d": {"electrons_per_atom": 1.5, "centre_eV": -2.45, "lower_mark_eV": -5.2, "upper_mark_eV": -0.2}, "Al 3p": {"electrons_per_atom": 0.8, "centre_eV": -3.12, "lower_mark_eV": -5.2, "upper_mark_eV": -1.3}, "N 2p": {"electrons_per_atom": 4.5, "centre_eV": -2.39, "lower_mark_eV": -5.0, "upper_mark_eV": -0.5}}, "shares_within_0.3_eV_of_the_valence_band_top_percent": {"N 2p": 85, "Y 4d": 8, "Al 3p": 2, "the rest": 5}, "shares_within_0.3_eV_of_the_conduction_band_bottom_percent": {"Al 3p": 5, "N 2p": 5, "the rest": 89}, "shares_of_the_highest_filled_state_percent": {"N 2p": 86, "Y 4d": 9, "Al 3p": 1, "the rest": 4}, "shares_of_the_lowest_empty_state_percent": {"Al 3p": 3, "N 2p": 1, "the rest": 96}}, "ground_state": {"method": "r²SCAN", "program": "our DFT code", "energy_above_hull_meV_per_atom": 152, "magnetic_order": "none"}, "notes_on_the_results": {"notes": ["The rest of the states lies in shells that aren't named, such as most elements' outer s, or in no orbital, as between the atoms. At the conduction-band bottom it is so large that the named shells are a poor description. Most metals' empty p shells aren't projected on, so their neighbours' counts and shares take in part of that weight."]}, "run_times": {"this_property": ["Our DFT code, r²SCAN single point with density of states (16 atoms, 5×5×5 k-mesh, 12×12×12 k-mesh for the density of states): 37 s on 16 vCPUs (AMD EPYC)."]}}